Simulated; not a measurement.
{"formula": "Ag2HgSnSeS3", "space_group": "Cm", "property": "point defect", "of": {"defect": "Se vacancy"}, "method": {"name": "DD-RSH-CAM supercell at one k-point, with the atoms held where r²SCAN+rVV10 left them after a search in PBEsol, and corrected for its size", "program": "VASP 6.6.1, with our DFT code for the band gap and the permittivities, and pydefect 0.10.1 for the correction", "known_error": "Seven anion vacancies' levels were 0.2 eV from measured ones on average."}, "notes": ["Those differ slightly, which adds to the error of any difference between the runs, and can by itself fail a check.", "VASP then ran DD-RSH-CAM on three of the defect's structures and on the perfect cell, with the atoms held. Those are the states that were stable in r²SCAN or might become so, and the hybrid hasn't tested any other charge. The valence-band top is the perfect cell's highest level, moved by r²SCAN's step from its k-point to the true top, and the gap of 1.0 eV is DD-RSH-CAM's by our DFT code. These values leave out spin–orbit coupling, which hardly changes the ground state's gap. DD-RSH-CAM's share of exact exchange falls from 100% at short range to 11% at long range, which is the inverse of the crystal's electronic permittivity, and is half way between at 0.4 Å.", "The remaining notes are on the crystal's structure and ground state.", "r²SCAN+rVV10 puts Cu's and Ag's filled d levels too high, so such a compound's gap is typically 0.6 to 1.1 eV too narrow, and can close."], "caution": "Some of these results are doubtful; see the notes after them.", "values": {"host_band_gap_eV": 1.01}, "structure": {"cell": {"a": 8.248, "b": 8.095, "c": 7.247, "beta": 124.25}, "sites": [["Ag", "4b", 0, 0.2255, 0], ["Hg", "2a", 0.467, 0, 0.4842], ["Sn", "2a", 0.9743, 0, 0.4834], ["Se", "2a", 0.3469, 0, 0.7519], ["S", "2a", 0.8492, 0, 0.7147], ["S", "4b", 0.3644, 0.2616, 0.2384]], "relaxed_in": "r²SCAN+rVV10", "starting_structure": "a calculated one from the Open Quantum Materials Database"}, "ground_state": {"method": "r²SCAN+rVV10", "program": "our DFT code", "energy_above_hull_meV_per_atom": 31, "magnetic_order": "none"}, "notes_on_the_results": {"notes": ["Charges from +2 to 0 were calculated, in a supercell of 48 atoms whose images lie 10.9 Å apart. There, at one mean-value k-point, away from Γ, VASP relaxed seven defect structures with PBEsol, and then, with r²SCAN+rVV10, the best at each charge that the defect held. A relaxation stops, often at its first step in the second functional, once it is predicted to gain under 4 meV more in the first or 8 meV in the second, and that gain is counted. One that runs out of steps may have up to 50 meV left. The size correction (after Kumagai and Oba) uses a static permittivity taken as 10.7 to 15.3 by axis. In our DFT code's perturbation theory with r²SCAN a polar vibration is too near zero in frequency to fix the permittivity, and that vibration is taken as real and very soft. That functional gives this crystal a direct gap of only 0.22 eV, so the permittivity is a rough one, from a coarse k-mesh that avoids the points of high symmetry.", "A carrier is widely spread in the hybrid. In so small a cell its exchange with itself and the size correction then make its level too deep, so that isn't settled.", "As the Fermi level rises through the gap, the defect's charge seems to go from +2 to +1, then 0. (+2/+1) isn't settled, and came out 0.03 eV above the valence-band top and 0.98 eV below the conduction-band bottom. (+1/0) isn't settled, and came out 0.28 eV above the valence-band top and 0.73 eV below the conduction-band bottom. No negative state was found to be stable in the gap.", "Counting from the valence-band top, the study from r²SCAN+rVV10's energies, in HSE06's gap of 0.8 eV, has no level in the gap.", "At a charge of +2, its nearest Sn (at first 2.55 Å away) moves about 0.2 Å inwards, its nearest Hg (at first 2.63 Å away) moves about 0.8 Å outwards, and its 2 nearest Ag (at first 2.69 Å away) move about 0.45 Å outwards. At a charge of +1, with one unpaired electron and 56% of the atoms' spin on one Sn and three S, its nearest Sn (at first 2.55 Å away) moves about 0.4 Å inwards, its nearest Hg (at first 2.63 Å away) moves about 0.75 Å outwards, and its 2 nearest Ag (at first 2.69 Å away) move about 0.45 Å outwards. At a charge of 0, its nearest Sn (at first 2.55 Å away) moves about 0.6 Å inwards, its nearest Hg (at first 2.63 Å away) moves about 0.7 Å outwards, and its 2 nearest Ag (at first 2.69 Å away) move about 0.5 Å outwards.", "At a charge of +2, DD-RSH-CAM leaves a force of 1.1 eV/Å, net of any in the perfect cell, on an atom, so that state might gain up to some tenths of an eV by relaxing. At a charge of +2 and +1 a carrier has a wide orbital, which in so small a cell gains up to 0.19 eV too much by exchange with itself, so it may be bound that much less.", "No run was made at a negative charge, since the search stops where PBEsol shows no level of the defect's own for more electrons, so such a state isn't ruled out. That near the valence-band top, and at so high a charge, (+2/+1) may not lie in the gap at all, given the error of the correction for the cell's size."]}, "run_times": {"this_property": ["Our DFT code, r²SCAN DFPT permittivity and Born charges with their ground state (8 atoms, 200 k-points, further k-points of its own for the field's response): 3.6 min on 16 vCPUs (AMD EPYC).", "Our DFT code, RPA@r²SCAN dielectric matrix at one q-point with its ground state (8 atoms, 4 k-points, 834 empty bands, 150 eV screening cutoff): 29 s on 16 vCPUs (AMD EPYC).", "Our DFT code, DD-RSH-CAM single point (8 atoms, 75 k-points): 1.7 min on 16 vCPUs (AMD EPYC).", "Our DFT code, DD-RSH-CAM's screened stand-in single point with band energies (8 atoms, 75 k-points, bands at 1 k-point): 1.9 min on 16 vCPUs (AMD EPYC).", "Our DFT code, r²SCAN single point, 2 runs (8 atoms): 11 s (60 k-points) and 26 s (200 k-points) on 4 vCPUs (AMD EPYC).", "Our DFT code, r²SCAN single point with band energies (8 atoms, 128 k-points, bands at 172 k-points): 17 s on 16 vCPUs (AMD EPYC).", "Our DFT code, r²SCAN single point with band energies, 2 runs (8 atoms): 18 s (128 k-points, bands at 5 k-points) and 19 s (100 k-points, bands at 4 k-points) on 4 vCPUs (AMD EPYC).", "Our DFT code, HSE06 single point with band energies, 2 runs (8 atoms, 75 k-points): 76 s (bands at 1 k-point) and 1.7 min (bands at 5 k-points) on 16 vCPUs (AMD EPYC).", "Our DFT code, HSE06 single point (8 atoms, 75 k-points): 73 s on 16 vCPUs (AMD EPYC).", "Our DFT code, r²SCAN DFPT permittivity and Born charges with their ground state (8 atoms, 45 k-points): 98 s on 16 vCPUs (AMD EPYC).", "Our DFT code, r²SCAN DFPT Γ-point phonons with their ground state (8 atoms, 45 k-points): 11 min on 16 vCPUs (AMD EPYC).", "pydefect, finite-size charge corrections, 8 runs: 2 to 3 s each on 4 vCPUs (Intel Xeon), summing to 17 s.", "Its runs, timed or not, include those on the perfect crystal, and the semilocal search for the defect's structures."]}}